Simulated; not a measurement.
{"material": "amorphous Ba₀.₇Al₀.₃O₁.₁₅ on 4H-SiC", "family": "amorphous insulators on GaN and silicon carbide", "design": {"channel": "4H-SiC", "host": "Ba", "guest": "Al", "share": 0.3, "nitrogen": 0}, "what": "one cell of amorphous Ba₀.₇Al₀.₃O₁.₁₅", "formula": "Al14Ba32O53", "method": "Quenched from the melt with the learned potential PET-MAD, which also gave the vibrations, and relaxed with its cell in r²SCAN (our DFT code). The gap with vibrations is from one snapshot, so its difference from the gap at rest is noisy. A gap is at Γ. It passes over one filled level for every 20 anions, and up to as many empty ones that are spread over fewer than ten atoms. Our DFT code is version 0.2.0, and VASP is version 6.6.1, in our patched build r10. PET-MAD gives forces in two ways, as the gradient of its energy and by a quicker direct prediction, which needn't agree with it. This cell was quenched with the gradient, and the glasses in the method's own check against measurements with the direct forces. The optical permittivity is from r²SCAN in VASP.", "check_against_measurements": {"summary": "Barriers for holes were compared with 18 photoemission values from three groups, mostly of simple oxides on GaN. A change of insulator within one group's values was 0.63 eV off, against 1.03 eV for predicting no change, but among the metal oxides alone it was hardly better than predicting no change. Barriers for electrons failed the same check (1.6 eV off, no better than no change), and oxynitrides, the interface's own dipole and the other properties are unchecked.", "properties": {"barrier for holes": {"bar": "missed, with an error in a change of 0.63 eV, where 0.5 was allowed and predicting no change gives 1.03", "least_change_taken_as_resolved": "0.65 eV"}}, "failed": {"barrier for electrons": "an error in a change of 1.63 eV, against a bar of 0.50 and 1.60 for predicting no change"}}, "known_limit": "Against 12 measured cases on GaN and SiC, ten of this method's conduction edges were within about 0.8 eV, as often high as low. MgO's was about 3 eV too low, and that of an oxide of Al and Ti 1.5 eV too high. So a change in the barrier for electrons between insulators was no better than predicting none.", "caveats": ["By our own rule, a cell is partly crystallised if its cations' strongest Bragg peak is over half a perfect crystal's. Glassy ones have 0.15 to 0.4 of it, and some lie between.", "The hybrid's gaps of these glasses can miss those of real films by about 2 eV either way. Silica's is 9.9 eV against a measured 8.9 (Afanas'ev and Stesmans, 2000), and MgO's barriers on GaN are 2.3 eV for holes and 0.1 for electrons, against a measured 1.2 and 2.8 (Supardan and colleagues, 2019)."], "quench_ps": 13.8, "partly_crystallised": false, "density_g_cm3": 4.821, "optical_permittivity_zz": 3.242, "gap_ev": {"r2scan": 3.326, "hse06": 4.251, "dielectric_dependent_pbe0": 5.478, "dielectric_dependent_pbe0_with_vibrations": 5.326}, "cations": {"Al": {"anions_around": 4.0, "median_bond_angstrom": 1.775}, "Ba": {"anions_around": 5.5, "median_bond_angstrom": 2.689}}, "largest_force_left_ev_angstrom": 0.02, "structure_from_learned_potential": {"lattice_angstrom": [[12.493, 0.0, 0.0], [0.0, 12.493, 0.0], [0.0, 0.0, 12.493]], "sites_fractional": [["Al", 0.7424, 0.6766, 0.7835], ["O", 0.9425, 0.7523, 0.157], ["O", 0.0878, 0.5144, 0.771], ["Ba", 0.2085, 0.2861, 0.4244], ["Al", 0.2261, 0.1134, 0.1976], ["Ba", 0.9743, 0.1208, 0.9221], ["Ba", 0.9856, 0.7126, 0.9304], ["Ba", 0.0026, 0.6503, 0.6461], ["O", 0.9341, 0.8312, 0.7112], ["O", 0.4618, 0.0477, 0.5144], ["O", 0.852, 0.9968, 0.0675], ["Ba", 0.5607, 0.1392, 0.3579], ["O", 0.3438, 0.8835, 0.9249], ["Ba", 0.5565, 0.534, 0.2974], ["O", 0.305, 0.0781, 0.6933], ["Ba", 0.3276, 0.546, 0.0151], ["Ba", 0.3357, 0.9172, 0.3939], ["O", 0.2799, 0.2444, 0.208], ["Al", 0.1949, 0.1581, 0.6566], ["Ba", 0.8733, 0.117, 0.5166], ["O", 0.5584, 0.7157, 0.1739], ["O", 0.7773, 0.4226, 0.9403], ["Ba", 0.5116, 0.0493, 0.09], ["O", 0.2042, 0.7872, 0.2683], ["Ba", 0.7465, 0.6461, 0.504], ["Al", 0.1097, 0.0286, 0.4307], ["Ba", 0.3607, 0.318, 0.8034], ["O", 0.5226, 0.9856, 0.7188], ["Ba", 0.7539, 0.829, 0.1592], ["Al", 0.0477, 0.506, 0.4208], ["Al", 0.4011, 0.317, 0.2316], ["O", 0.1993, 0.0811, 0.3339], ["Ba", 0.6053, 0.8976, 0.5482], ["O", 0.3074, 0.0167, 0.1359], ["Al", 0.4925, 0.5496, 0.8147], ["Al", 0.8117, 0.8974, 0.7252], ["O", 0.8192, 0.5916, 0.7], ["Ba", 0.0296, 0.7863, 0.3709], ["O", 0.7592, 0.1837, 0.3539], ["O", 0.4188, 0.3182, 0.3734], ["Al", 0.747, 0.0017, 0.9707], ["O", 0.4956, 0.2086, 0.6865], ["O", 0.1461, 0.5801, 0.4939], ["O", 0.1498, 0.9062, 0.487], ["O", 0.673, 0.7783, 0.3668], ["Ba", 0.906, 0.1268, 0.2134], ["Ba", 0.9195, 0.5581, 0.1937], ["Ba", 0.6827, 0.3052, 0.0839], ["O", 0.5092, 0.2392, 0.1811], ["O", 0.5021, 0.459, 0.9228], ["Ba", 0.7223, 0.4199, 0.744], ["Ba", 0.1225, 0.3476, 0.1271], ["Ba", 0.5277, 0.8285, 0.8462], ["O", 0.0983, 0.4858, 0.2888], ["O", 0.6414, 0.9152, 0.0047], ["Ba", 0.6776, 0.1312, 0.7543], ["Al", 0.4415, 0.0803, 0.6512], ["O", 0.2078, 0.402, 0.939], ["O", 0.1061, 0.1384, 0.7653], ["O", 0.6181, 0.6098, 0.7974], ["Ba", 0.4994, 0.363, 0.5493], ["O", 0.6534, 0.4755, 0.4802], ["O", 0.8064, 0.9794, 0.8425], ["O", 0.0127, 0.3782, 0.4685], ["O", 0.442, 0.7365, 0.3681], ["O", 0.2038, 0.7265, 0.0137], ["Ba", 0.0133, 0.3307, 0.668], ["O", 0.9904, 0.3322, 0.8796], ["Al", 0.0838, 0.4432, 0.8897], ["Al", 0.5511, 0.7919, 0.2964], ["O", 0.6903, 0.132, 0.9677], ["Al", 0.9057, 0.39, 0.9789], ["O", 0.7713, 0.9861, 0.6212], ["Ba", 0.36, 0.8128, 0.127], ["O", 0.7874, 0.6974, 0.9144], ["O", 0.5263, 0.9313, 0.2671], ["O", 0.9083, 0.3064, 0.0927], ["Ba", 0.1099, 0.9278, 0.6925], ["O", 0.7246, 0.4833, 0.2057], ["O", 0.9861, 0.0077, 0.3676], ["Ba", 0.2683, 0.5989, 0.689], ["O", 0.1145, 0.1223, 0.5401], ["O", 0.2335, 0.2911, 0.6338], ["O", 0.9303, 0.5897, 0.4191], ["O", 0.1098, 0.1264, 0.1144], ["Ba", 0.2728, 0.6079, 0.33], ["O", 0.1235, 0.918, 0.9194], ["O", 0.8125, 0.2692, 0.6436], ["Al", 0.224, 0.8093, 0.9017], ["O", 0.1818, 0.7565, 0.7776], ["O", 0.441, 0.4778, 0.7045], ["Ba", 0.2578, 0.0611, 0.9219], ["O", 0.7101, 0.7956, 0.7127], ["O", 0.4003, 0.6493, 0.8473], ["Ba", 0.8074, 0.3758, 0.399], ["O", 0.0012, 0.5001, 0.9963], ["Ba", 0.0872, 0.8936, 0.1252], ["Ba", 0.656, 0.5821, 0.0191], ["O", 0.3836, 0.4531, 0.1942]]}, "structure_after_r2scan": {"lattice_angstrom": [[12.53, -0.2, -0.126], [-0.2, 12.615, -0.396], [-0.126, -0.396, 12.264]], "sites_fractional": [["Al", 0.7373, 0.6831, 0.8022], ["O", 0.9431, 0.7437, 0.1566], ["O", 0.0722, 0.5052, 0.7747], ["Ba", 0.2182, 0.2934, 0.4323], ["Al", 0.2265, 0.1184, 0.1941], ["Ba", 0.9829, 0.1106, 0.9209], ["Ba", 0.9781, 0.6824, 0.9389], ["Ba", 0.0084, 0.6537, 0.6488], ["O", 0.9193, 0.8408, 0.6548], ["O", 0.4667, 0.0487, 0.5137], ["O", 0.8594, 0.9854, 0.0634], ["Ba", 0.5601, 0.1372, 0.3558], ["O", 0.336, 0.8832, 0.9161], ["Ba", 0.5639, 0.5416, 0.3151], ["O", 0.3059, 0.0865, 0.6871], ["Ba", 0.3341, 0.5514, 0.0253], ["Ba", 0.33, 0.9347, 0.3766], ["O", 0.2823, 0.2482, 0.2129], ["Al", 0.194, 0.1603, 0.6578], ["Ba", 0.8519, 0.0958, 0.5018], ["O", 0.5323, 0.7047, 0.171], ["O", 0.7777, 0.4119, 0.9523], ["Ba", 0.5181, 0.0458, 0.0822], ["O", 0.2084, 0.787, 0.2596], ["Ba", 0.7634, 0.6712, 0.5154], ["Al", 0.103, 0.036, 0.4252], ["Ba", 0.3665, 0.3157, 0.8099], ["O", 0.5124, 0.9914, 0.7266], ["Ba", 0.7546, 0.8196, 0.1406], ["Al", 0.0597, 0.5105, 0.4237], ["Al", 0.4071, 0.3191, 0.2357], ["O", 0.1871, 0.0926, 0.3286], ["Ba", 0.5729, 0.8814, 0.5485], ["O", 0.3101, 0.0192, 0.1418], ["Al", 0.4902, 0.548, 0.814], ["Al", 0.8033, 0.8971, 0.7086], ["O", 0.833, 0.607, 0.7322], ["Ba", 0.0329, 0.7849, 0.3636], ["O", 0.7575, 0.1853, 0.336], ["O", 0.4311, 0.3226, 0.3801], ["Al", 0.7539, 0.9963, 0.9654], ["O", 0.503, 0.2118, 0.6937], ["O", 0.1625, 0.5826, 0.501], ["O", 0.1521, 0.9196, 0.4749], ["O", 0.6678, 0.7663, 0.3617], ["Ba", 0.9151, 0.1274, 0.2096], ["Ba", 0.9153, 0.5512, 0.204], ["Ba", 0.6962, 0.2964, 0.1097], ["O", 0.5082, 0.2385, 0.1779], ["O", 0.4916, 0.4614, 0.922], ["Ba", 0.7435, 0.4295, 0.7474], ["Ba", 0.1317, 0.3526, 0.1302], ["Ba", 0.5185, 0.826, 0.8407], ["O", 0.104, 0.4963, 0.2876], ["O", 0.6428, 0.9145, 0.994], ["Ba", 0.6787, 0.1309, 0.7588], ["Al", 0.4427, 0.0848, 0.653], ["O", 0.208, 0.4084, 0.938], ["O", 0.1113, 0.1336, 0.7677], ["O", 0.6195, 0.6017, 0.8013], ["Ba", 0.5245, 0.3624, 0.5575], ["O", 0.6704, 0.4929, 0.4984], ["O", 0.8131, 0.9792, 0.8329], ["O", 0.026, 0.3845, 0.4686], ["O", 0.4431, 0.7618, 0.3833], ["O", 0.1881, 0.7326, 0.9996], ["Ba", 0.0128, 0.3168, 0.6624], ["O", 0.9855, 0.3227, 0.8791], ["Al", 0.0802, 0.4361, 0.8917], ["Al", 0.5469, 0.7928, 0.292], ["O", 0.7029, 0.1261, 0.9741], ["Al", 0.9067, 0.3792, 0.9858], ["O", 0.7444, 0.9802, 0.6141], ["Ba", 0.3552, 0.8167, 0.1141], ["O", 0.7733, 0.7052, 0.9411], ["O", 0.5333, 0.9288, 0.2572], ["O", 0.9165, 0.3084, 0.1039], ["Ba", 0.1053, 0.9278, 0.6805], ["O", 0.7196, 0.4849, 0.2134], ["O", 0.9793, 0.0035, 0.3605], ["Ba", 0.2574, 0.5738, 0.6985], ["O", 0.1055, 0.13, 0.54], ["O", 0.2298, 0.2943, 0.6442], ["O", 0.9424, 0.5906, 0.4298], ["O", 0.1156, 0.1261, 0.1023], ["Ba", 0.2829, 0.6204, 0.3353], ["O", 0.1197, 0.9227, 0.9093], ["O", 0.8069, 0.2754, 0.6146], ["Al", 0.2108, 0.8124, 0.8898], ["O", 0.171, 0.7537, 0.7607], ["O", 0.436, 0.4728, 0.6998], ["Ba", 0.2624, 0.0624, 0.9183], ["O", 0.7062, 0.7907, 0.7206], ["O", 0.4017, 0.6467, 0.853], ["Ba", 0.8145, 0.3754, 0.4231], ["O", 0.0023, 0.4917, 0.0043], ["Ba", 0.0824, 0.8929, 0.1171], ["Ba", 0.6467, 0.5661, 0.0283], ["O", 0.389, 0.4525, 0.2018]]}, "run_times": ["r²SCAN and HSE06 on the channel's crystal in our DFT code (8 atoms): 8 s on 16 vCPUs (Intel Xeon).", "melt and quench of the insulator on the channel with PET-MAD, 10 runs (266 atoms): 918 to 1,415 s each on 16 vCPUs (AMD EPYC).", "r²SCAN relaxation of the stack in our DFT code, 10 runs (362 atoms): 272 to 415 s each on 16 vCPUs (AMD EPYC).", "melt, quench and vibrations of the glass with PET-MAD, on its energy's gradient, 6 runs (99 atoms): 2,522 to 2,604 s each on 4 vCPUs (AMD EPYC).", "r²SCAN relaxation of the glass in our DFT code, 6 runs (99 atoms): 141 to 354 s each on 16 vCPUs (AMD EPYC, Intel Xeon).", "levels of the glass in our DFT code, once with HSE06 and twice with dielectric-dependent PBE0, 6 runs (99 atoms): 276 to 429 s each on 16 vCPUs (AMD EPYC, Intel Xeon)."]}